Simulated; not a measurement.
{"formula": "Mg4CdSe5", "space_group": "P3m1", "property": "point defect", "of": {"defect": "Se vacancy", "site": ["Se", "1a", 0, 0, 0.7212]}, "method": {"name": "HSE06 supercell at one k-point, with the atoms held where r²SCAN+rVV10 left them after a search in PBEsol, and corrected for its size", "program": "VASP 6.6.1, with our DFT code for the band gap and the permittivities, our DFT code for the step to the valence-band top, and pydefect 0.10.1 for the correction", "known_error": "Seven anion vacancies' levels were 0.5 eV from measured ones on average. Any check of this hybrid's levels against measurement, here or in the notes, used r²SCAN's step from the supercell's highest filled level to the valence-band top. None was repeated with the hybrid's own step, which is used here. That step is calculated in our DFT code, and is taken to be the same in VASP."}, "notes": ["Only the nearest neighbours are listed, so longer bonds may be left out.", "The remaining notes are on the crystal's structure and ground state.", "The gap in r²SCAN+rVV10 is typically 20 to 30% too narrow, by our tests."], "caution": "Some of these results are doubtful; see the notes after them.", "values": {"host_band_gap_eV": 2.62, "stable_charges": [2, 0], "transition_levels": [{"charges": "+2/0", "above_valence_band_eV": 1.27, "below_conduction_band_eV": 1.35}]}, "structure": {"cell": {"a": 4.232, "c": 34.205}, "sites": [["Mg", "1a", 0, 0, 0], ["Mg", "1a", 0, 0, 0.1974], ["Mg", "1a", 0, 0, 0.395], ["Mg", "1a", 0, 0, 0.5926], ["Mg", "1a", 0, 0, 0.7964], ["Mg", "1b", "1/3", "2/3", 0.0986], ["Mg", "1b", "1/3", "2/3", 0.2962], ["Mg", "1b", "1/3", "2/3", 0.4938], ["Cd", "1b", "1/3", "2/3", 0.6932], ["Cd", "1b", "1/3", "2/3", 0.8968], ["Se", "1a", 0, 0, 0.1222], ["Se", "1a", 0, 0, 0.3198], ["Se", "1a", 0, 0, 0.5174], ["Se", "1a", 0, 0, 0.7212], ["Se", "1a", 0, 0, 0.9248], ["Se", "1b", "1/3", "2/3", 0.0234], ["Se", "1b", "1/3", "2/3", 0.221], ["Se", "1b", "1/3", "2/3", 0.4186], ["Se", "1b", "1/3", "2/3", 0.6158], ["Se", "1b", "1/3", "2/3", 0.8194]], "relaxed_in": "r²SCAN+rVV10", "starting_structure": "a calculated one from the Alexandria database"}, "ground_state": {"method": "r²SCAN+rVV10", "program": "our DFT code", "energy_above_hull_meV_per_atom": 17, "magnetic_order": "none"}, "notes_on_the_results": {"notes": ["Charges from +2 to −2 were calculated, in a supercell of 80 atoms whose images lie 8.5 Å apart. There, at one mean-value k-point, away from Γ, VASP relaxed 16 defect structures with PBEsol, and then, with r²SCAN+rVV10, the best at each charge that the defect held. A relaxation stops, often at its first step in the second functional, once it is predicted to gain under 4 meV more in the first or 8 meV in the second, and that gain is counted. One that runs out of steps may have up to 50 meV left. The size correction (after Kumagai and Oba) uses a static permittivity taken as 7.0 to 7.5 by axis. In our DFT code's perturbation theory with r²SCAN a polar vibration is too near zero in frequency to fix the permittivity, and that vibration is taken as real and very soft. Of three sites it is on the one that is lowest at a charge of +2, by 0.63 and 0.82 eV in PBEsol. Its other charges were started only there, and on another site its levels may differ. Of the ten sites that Se has, only three were calculated.", "VASP then ran HSE06 on five of the defect's structures and on the perfect cell, with the atoms held. Those are the states that were stable in r²SCAN or might become so, and the hybrid hasn't tested any other charge. The valence-band top is the perfect cell's highest level, moved by HSE06's own step from its k-point to the true top, and the gap of 2.6 eV is HSE06's by our DFT code. The step from the perfect cell's highest filled level to the valence-band top is 0.24 eV, by two HSE06 runs in our DFT code on r²SCAN+rVV10's structures: the perfect supercell at its one k-point, and the crystal's own cell on a k-mesh. Having only one k-point shifts that level, usually downwards through the exact exchange, and counting the step from it cancels that error.", "As the Fermi level rises through the gap, the defect's charge goes from +2 to 0. (+2/0) lies 1.27 eV above the valence-band top and 1.35 eV below the conduction-band bottom. It takes more than one electron at once (negative U), and there the charge +1 lies 0.26 eV higher. No negative state was found to be stable in the gap (though the crossing (0/−1) lies only 0.01 eV inside the conduction band).", "Counting from the valence-band top, the study from r²SCAN+rVV10's energies, in the same gap, has (+2/0) at 1.11 eV; (0/−1) at 2.41 eV; (−1/−2) at 2.61 eV.", "At a charge of +2, one Mg atom nearby moves 1.5 Å away from the site, and then has 4 Se at 2.52 to 2.69 Å. At a charge of 0, its nearest Mg (at first 2.57 Å away) moves by under 0.05 Å on average, and its 3 nearest Cd (at first 2.62 Å away) move by 0.1 to 0.6 Å inwards.", "HSE06 often makes so wide a gap too narrow, by a few tenths of an eV or, in the widest, by over 2 eV, so levels may lie further from one edge or both than is given, and one just inside the true gap may be missed."]}, "run_times": {"this_property": ["Our DFT code, r²SCAN single point (20 atoms, 36 k-points): 20 s on 4 vCPUs (AMD EPYC).", "Our DFT code, r²SCAN single point (20 atoms, 144 k-points): 17 s on 16 vCPUs (AMD EPYC).", "Our DFT code, r²SCAN single point with band energies (20 atoms, 36 k-points, bands at 26 k-points): 16 s on 16 vCPUs (AMD EPYC).", "Our DFT code, r²SCAN single point with band energies, 2 runs (20 atoms): 25 s (36 k-points, bands at 6 k-points) and 30 s (49 k-points, bands at 4 k-points) on 4 vCPUs (AMD EPYC).", "Our DFT code, HSE06 single point (20 atoms, 36 k-points): 2.2 min on 16 vCPUs (AMD EPYC).", "Our DFT code, r²SCAN DFPT Γ-point phonons, permittivity and Born charges with their ground state (20 atoms, 49 k-points, further k-points of its own for the field's response): 6.4 min on 16 vCPUs (AMD EPYC).", "pydefect, finite-size charge corrections, 20 runs: 2 to 4 s each on 4 vCPUs, summing to 48 s.", "Our DFT code, HSE06 single point of the perfect supercell for the step to the valence-band top (80 atoms, 1 k-point): 49 s on 16 vCPUs (Intel Xeon).", "Our DFT code, HSE06 single point with band edges for the step to the valence-band top (20 atoms, 49 k-points): 51 s on 16 vCPUs (Intel Xeon).", "Its runs, timed or not, include those on the perfect crystal, and the semilocal search for the defect's structures."]}}